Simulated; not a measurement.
{"formula": "Ba2SrAl2P4", "space_group": "C2/m", "property": "band gap", "method": {"name": "HSE06, without phonons or spin–orbit coupling, but for the values that name the coupling", "program": "dft"}, "notes": ["HSE06's band edges were sought on its k-mesh, at points where the ground state's bands lie at or near their edges, and where its own levels pointed to a narrower gap. So a place that symmetry doesn't fix is usually taken from those bands, and is only rough.", "Coordinates of k are in the reciprocal axes of the conventional cell."], "structure": {"cell": {"a": 15.961, "b": 4.06, "c": 7.732, "beta": 111.05}, "sites": [["Ba", "4i", 0.1235, 0, 0.5438], ["Sr", "2a", 0, 0, 0], ["Al", "4i", 0.3275, 0, 0.0269], ["P", "4i", 0.2125, 0, 0.1707], ["P", "4i", 0.4684, 0, 0.2558]], "relaxed_in": "r²SCAN+rVV10", "starting_structure": "a calculated one from the Alexandria database"}, "values": {"band_gap_eV": 0.95, "gap_type": "indirect", "valence_top_at": "near k = (1, 0.12, 0)", "conduction_bottom_at": "zone-boundary point k = (1, 0, 0)", "least_direct_gap_eV": 1.06, "least_direct_gap_at": "zone-boundary point k = (1, 0, 0)", "band_gap_with_spin_orbit_eV": 0.95}, "ground_state": {"method": "r²SCAN+rVV10", "program": "dft", "energy_above_hull_meV_per_atom": 30, "band_gap_eV": 0.61, "magnetic_order": "none"}, "notes_on_the_results": {"notes": ["At their nearest, the two edges' k-points lie 0.19 Å⁻¹ apart.", "Spin–orbit coupling doesn't change the gap in r²SCAN on this structure, and so is taken not to change HSE06's."], "on_the_method": {"known_error": "In our tests on 27 semiconductors to which it gave under 1 eV, HSE06 missed the measured gap by 0.2 eV on average."}}, "run_times": {"this_property": ["HSE06 single point with band energies (9 atoms, 80 k-points, bands at 3 k-points): 24 s on 16 vCPUs (AMD EPYC).", "r²SCAN single point, 2 runs (9 atoms): 8 s (48 k-points) and 16 s (160 k-points) on 4 vCPUs (AMD EPYC).", "r²SCAN single point with band energies (9 atoms, 96 k-points, bands at 178 k-points): 11 s on 16 vCPUs (AMD EPYC).", "r²SCAN single point with band energies, 2 runs (9 atoms, 96 k-points): 10 s (bands at 32 k-points) and 14 s (bands at 37 k-points) on 4 vCPUs (AMD EPYC).", "r²SCAN+SOC single point with band energies (9 atoms, 80 k-points, with a search for the band edges over many further k-points): 26 s on 16 vCPUs (AMD EPYC).", "Together these used 19 vCPU-minutes.", "Of these, the runs added for a study of the band edges with spin–orbit coupling (methods run: r²SCAN, r²SCAN+SOC) used 13 vCPU-minutes.", "A calculation may also rest on runs that weren't added for it."]}}